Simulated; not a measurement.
{"material": "AlN with Sc on 8.33% of the cation sites, as a (0001) film at -3% biaxial strain", "wanted": "its permittivity, stiffness and piezoelectric constants", "series": ["AlN with 4 Sc on cation sites, in a cell of 48 formula units, as a film: the strain changes", "AlN with 4 X on cation sites, in a cell of 48 formula units, as a film at -3% strain: the element X changes", "AlN with n Sc on cation sites, in a cell of 48 formula units, as a film at -3% strain: the number n changes"], "method": "Plane-wave PAW DFT in our DFT code, at 0 K, in a neutral periodic cell of 48 formula units, Al44Sc4N48, with a smooth cutoff centred at 570 eV (510 in HSE06). Structures were searched with the learned potential PET-MAD, and relaxed on the forces of r²SCAN+rVV10. The cations are in one fixed quasi-random arrangement. The film is a bulk cell with no surfaces, whose plane is held at this strain from the same composition's stress-free wurtzite phase (positive is tensile). Its height is free. Values in r²SCAN, PBEsol and LDA are each relaxed again in that functional, on its own lattice. Gaps are between the last filled and the first empty level on four k-points that include Γ, after a search for lower electronic states, and HSE06's are on the r²SCAN+rVV10 structures. Optical permittivities and Born charges are by perturbation theory, on k-points that our DFT code refines. The ions' harmonic response, the stiffness and the Berry phases are by finite differences on the k-point (¼, ¼, ¼).", "definitions": "Permittivities are relative and at fixed strain, stiffnesses are at fixed field, and piezoelectric constants are the proper ones. All are those of one domain, with no part from moving walls, hopping defects or a change of phase. Axis 3 is c, from a cation to the anion that it bonds along c, and the tensors are averaged about it. d33f = e33/C33 and e31f = e31 − e33·C13/C33 are a clamped film's, kt² = e33²/(e33² + ε₀·ε33·C33), and the sound speed is the longitudinal one at open circuit. Stiffnesses are the slopes of the stress in the strained state, and C13 is that of σ3. The effective polar frequency is that at which one vibration with all the Born charges' strength would give the ions' part of the permittivity. The shifts are means along axis 3, for a field or a strain along it, and linearity is tested only there. Coordinations are Hoppe's effective ones.", "known_errors": ["Mean errors of r²SCAN+rVV10 against measurements at room temperature, with marks that were set beforehand: undoped wurtzites' stiffness, 5% on 15 values (mark 10%); undoped wurtzites' piezoelectric constants, 17% on 6 values (mark 20%); undoped wurtzites' static permittivity, 8% on 5 values (mark 15%); AlScN's stiffness, 5% on 14 values (mark 10%) and 8% on 6 changes with doping (mark 50%); AlScN's piezoelectric constants e, 10% on 11 values (mark 20%) and 22% on 2 changes with doping (mark 50%); AlScN's piezoelectric constants d, 13% on 7 values (mark 30%); d33 in wurtzite alloys other than AlScN, 57% on 4 values (mark 30%), which misses; their gain in d33, 37% on 6 changes with doping (mark 50%); AlN alloys' coupling, 36% on 7 values (mark 30%) and 65% on 2 changes with doping (mark 50%), which misses; AlN alloys' sound speed, 6% on 5 values (mark 7%) and 20% on 3 changes with doping (mark 50%); AlN alloys' static permittivity, 19% on 8 values (mark 20%); wurtzites' optical permittivity, 12% on 11 values (mark 10%) and 37% on 5 changes with doping (mark 50%), which misses.", "For AlN and its alloys alone, the sizes were off by these amounts: static permittivity −35 to +15% (9 values); constants e −13 to +24% (14 values); constants d −22 to +28% (9 values); coupling −4 to +94% (7 values); stiffness −16 to +14% (19 values); optical permittivity −6 to −3% (3 values).", "Most alloys' measured values are films' or resonators', and laboratories differ by up to about half, so that error may not all be the method's. Strained films, GaN's piezoelectric constants and hosts other than AlN, GaN and ZnO weren't checked against measurements.", "Against denser k-meshes, in three alloys, the semilocal permittivities, stiffnesses and e33 moved by 0.2% at most, and the shears' e by under 2%.", "In 8 polar cells VASP, along our DFT code's patterns of shifts, differed on average by 12.6% in the ions' part of ε33, 1.2% in e33 and 0.3% in C33.", "In 12 nitride alloys, the standard deviation between two or three quasi-random arrangements was 0 to 8% in e33, 1 to 12% in d33f and 0 to 5% in ε33."], "phases": {"wurtzite": {"static_permittivity_33": {"r²SCAN+rVV10": 9.24, "r²SCAN": 9.28, "PBEsol": 9.84, "LDA": 9.6}, "static_permittivity_11": {"r²SCAN+rVV10": 7.83, "r²SCAN": 7.84, "PBEsol": 8.36, "LDA": 8.19}, "optical_permittivity_33": {"r²SCAN+rVV10": 4.59, "r²SCAN": 4.58, "PBEsol": 5.0, "LDA": 4.91}, "optical_permittivity_11": {"r²SCAN+rVV10": 4.35, "r²SCAN": 4.33, "PBEsol": 4.72, "LDA": 4.65}, "e33_C_per_m2": {"r²SCAN+rVV10": 1.11, "r²SCAN": 1.06, "PBEsol": 1.15, "LDA": 1.22}, "e31_C_per_m2": {"r²SCAN+rVV10": -0.78, "r²SCAN": -0.76, "PBEsol": -0.79, "LDA": -0.82}, "e15_C_per_m2": {"r²SCAN+rVV10": -0.53, "r²SCAN": -0.51, "PBEsol": -0.55, "LDA": -0.57}, "d33f_pm_per_V": {"r²SCAN+rVV10": 2.65, "r²SCAN": 2.56, "PBEsol": 2.96, "LDA": 2.99}, "e31f_C_per_m2": {"r²SCAN+rVV10": -1.11, "r²SCAN": -1.07, "PBEsol": -1.16, "LDA": -1.21}, "thickness_coupling_kt2_percent": {"r²SCAN+rVV10": 3.5, "r²SCAN": 3.2, "PBEsol": 3.8, "LDA": 4.1}, "C33_GPa": {"r²SCAN+rVV10": 418, "r²SCAN": 417, "PBEsol": 389, "LDA": 406}, "C11_GPa": {"r²SCAN+rVV10": 428, "r²SCAN": 427, "PBEsol": 396, "LDA": 414}, "C12_GPa": {"r²SCAN+rVV10": 183, "r²SCAN": 181, "PBEsol": 176, "LDA": 185}, "C13_GPa": {"r²SCAN+rVV10": 125, "r²SCAN": 122, "PBEsol": 123, "LDA": 131}, "C44_GPa": {"r²SCAN+rVV10": 99, "r²SCAN": 100, "PBEsol": 89, "LDA": 92}, "sound_speed_along_c_km_per_s": {"r²SCAN+rVV10": 11.2, "r²SCAN": 11.19, "PBEsol": 10.86, "LDA": 11.0}, "gap_eV": {"r²SCAN+rVV10": 4.91, "r²SCAN": 4.93, "PBEsol": 4.33, "LDA": 4.34, "HSE06": 5.8}, "lattice_constants_A": {"r²SCAN+rVV10": [3.047, 5.087], "r²SCAN": [3.051, 5.093], "PBEsol": [3.056, 5.099], "LDA": [3.032, 5.059]}, "what_explains_them_in_r²SCAN+rVV10": {"c_over_a": 1.669, "mean_u": 0.3746, "least_and_most_buckling_of_a_column_A": [0.55, 0.68], "volume_per_cation_site_A3": 20.46, "density_g_per_cm3": 3.449, "by_element": {"Al": {"coordination": 4.0, "bond_A": 1.867, "bader_charge_e": 2.5, "born_charge_11_33_e": [2.54, 2.68], "shift_against_N_pm_per_MV_per_cm": 0.19, "shift_against_N_pm_per_percent_of_strain": 0.68}, "Sc": {"coordination": 4.0, "bond_A": 2.025, "bader_charge_e": 1.86, "born_charge_11_33_e": [3.0, 3.09], "shift_against_N_pm_per_MV_per_cm": 0.25, "shift_against_N_pm_per_percent_of_strain": 2.24}, "N": {"coordination": 3.9, "bond_A": 1.875, "bader_charge_e": -2.45, "born_charge_11_33_e": [-2.58, -2.71]}}, "mean_stress_in_the_plane_GPa": -14.7, "effective_polar_frequency_11_33_per_cm": [702, 638], "ions'_part_of_the_permittivity_33": {"linear": 4.65, "between fields of ±1 MV/cm": 4.65}, "with_the_ions_clamped": {"e33_C_per_m2": -0.63, "C33_GPa": 505}, "ions'_part_of_e33_C_per_m2": {"linear": 1.73, "between strains of ±0.5%": 1.73}}}}, "changes": {"from": "AlN with Sc on 8.33% of the cation sites, as a (0001) film at 0% biaxial strain", "the wurtzite phase's static permittivity along c": {"r²SCAN+rVV10": -0.74, "r²SCAN": -0.73, "PBEsol": -0.83, "LDA": -0.81, "methods_agree_on_the_sign": "yes"}, "the wurtzite phase's e33, in C/m²": {"r²SCAN+rVV10": -0.64, "r²SCAN": -0.63, "PBEsol": -0.68, "LDA": -0.68, "methods_agree_on_the_sign": "yes"}, "the wurtzite phase's d33 with its plane clamped, in pm/V": {"r²SCAN+rVV10": -2.65, "r²SCAN": -2.56, "PBEsol": -3.08, "LDA": -3.06, "methods_agree_on_the_sign": "yes"}, "the wurtzite phase's thickness coupling kt², in %": {"r²SCAN+rVV10": -6.0, "r²SCAN": -5.7, "PBEsol": -6.6, "LDA": -7.0, "methods_agree_on_the_sign": "yes"}, "the wurtzite phase's C33, in GPa": {"r²SCAN+rVV10": 88, "r²SCAN": 86, "PBEsol": 86, "LDA": 91, "methods_agree_on_the_sign": "yes"}}, "r²SCAN+rVV10_structure_of_the_wurtzite_phase": {"cell_A": [[9.142, 0.0, 0.0], [0.0, 10.557, 0.0], [0.0, 0.0, 10.175]], "fractional_positions": {"Al": "0.9991 0.0013 0.0002; 0.1655 0.2502 0.9996; 0.0010 0.1670 0.2501; 0.1623 0.4160 0.2476; 0.9964 0.9996 0.4997; 0.1625 0.2510 0.4995; 0.9999 0.1668 0.7494; 0.1634 0.4169 0.7532; 0.9987 0.5005 0.9997; 0.1649 0.7498 0.0005; 0.0017 0.6669 0.2497; 0.1633 0.9163 0.2464; 0.9958 0.4991 0.5005; 0.1621 0.7519 0.4993; 0.0008 0.6659 0.7497; 0.1633 0.9161 0.7543; 0.3326 0.0001 0.0002; 0.5005 0.2477 0.0043; 0.3309 0.1692 0.2474; 0.5029 0.4120 0.2473; 0.5042 0.2472 0.4956; 0.3316 0.1640 0.7529; 0.3313 0.5014 0.0057; 0.4983 0.7511 0.9966; 0.3305 0.6721 0.2479; 0.5003 0.9190 0.2459; 0.5029 0.7523 0.5042; 0.3298 0.6703 0.7526; 0.5011 0.9168 0.7541; 0.6679 0.0004 0.9995; 0.8335 0.2496 0.9996; 0.6686 0.1650 0.2497; 0.8356 0.4130 0.2502; 0.6714 0.9982 0.4993; 0.8335 0.2490 0.4993; 0.6680 0.1623 0.7485; 0.8368 0.4156 0.7505; 0.6690 0.4989 0.0014; 0.8359 0.7518 0.9970; 0.8364 0.9194 0.2493; 0.6733 0.4984 0.5022; 0.8354 0.7505 0.5042; 0.6695 0.6687 0.7498; 0.8350 0.9173 0.7504", "Sc": "0.3333 0.0002 0.4986; 0.5006 0.4135 0.7535; 0.3321 0.5014 0.4922; 0.6665 0.6685 0.2508", "N": "0.0003 0.0032 0.1854; 0.1651 0.2509 0.1846; 0.9989 0.1648 0.4374; 0.1507 0.4117 0.4307; 0.0003 0.0010 0.6869; 0.1671 0.2504 0.6878; 0.9998 0.1670 0.9357; 0.1660 0.4171 0.9402; 0.9980 0.5011 0.1856; 0.1646 0.7500 0.1853; 0.9983 0.6646 0.4375; 0.1525 0.9130 0.4306; 0.0002 0.4995 0.6873; 0.1645 0.7522 0.6867; 0.0004 0.6659 0.9354; 0.1648 0.9164 0.9404; 0.3311 0.0018 0.1892; 0.5008 0.2455 0.1885; 0.3314 0.1804 0.4309; 0.5161 0.4112 0.4336; 0.3313 0.9969 0.7016; 0.4993 0.2346 0.6801; 0.3331 0.1677 0.9393; 0.4985 0.4162 0.9548; 0.3329 0.5011 0.1957; 0.4884 0.7568 0.1788; 0.3337 0.6839 0.4324; 0.5144 0.9122 0.4304; 0.3220 0.5062 0.6931; 0.4991 0.7506 0.6913; 0.3315 0.6669 0.9386; 0.5010 0.9182 0.9390; 0.6687 0.9999 0.1853; 0.8348 0.2479 0.1865; 0.6700 0.1631 0.4359; 0.8343 0.4143 0.4365; 0.6679 0.9966 0.6866; 0.8328 0.2493 0.6867; 0.6664 0.1670 0.9359; 0.8340 0.4156 0.9363; 0.6699 0.4890 0.1841; 0.8458 0.7571 0.1812; 0.6682 0.6658 0.4531; 0.8343 0.9146 0.4365; 0.6788 0.5044 0.6862; 0.8365 0.7520 0.6901; 0.6673 0.6666 0.9390; 0.8338 0.9182 0.9358"}}, "run_times": ["one phase's search with PET-MAD, and its r²SCAN+rVV10 relaxations in our DFT code (96 atoms): 147 s on 4 vCPUs (AMD EPYC).", "one phase's search with PET-MAD, and its r²SCAN+rVV10 relaxations in our DFT code (96 atoms): 113 s on 8 vCPUs (AMD EPYC).", "one phase's r²SCAN+rVV10 relaxations in our DFT code as a clamped film, with starts and steps from PET-MAD (96 atoms): 124 s on 4 vCPUs (AMD EPYC).", "r²SCAN+rVV10 relaxations and responses to fields and strains, for 1 phase, in our DFT code (96 atoms): 595 s on 8 vCPUs (AMD EPYC).", "the phases relaxed again in r²SCAN, in our DFT code, with steps from PET-MAD (96 atoms): 76 s on 4 vCPUs (AMD EPYC).", "r²SCAN relaxations and responses to fields and strains, for 1 phase, in our DFT code (96 atoms): 383 s on 8 vCPUs (AMD EPYC).", "the phases relaxed again in PBEsol, in our DFT code, with steps from PET-MAD (96 atoms): 48 s on 4 vCPUs (AMD EPYC).", "PBEsol relaxations and responses to fields and strains, for 1 phase, in our DFT code (96 atoms): 302 s on 8 vCPUs (AMD EPYC).", "the phases relaxed again in LDA, in our DFT code, with steps from PET-MAD (96 atoms): 67 s on 4 vCPUs (AMD EPYC).", "LDA relaxations and responses to fields and strains, for 1 phase, in our DFT code (96 atoms): 227 s on 8 vCPUs (AMD EPYC).", "HSE06 single points in our DFT code, with a search for lower electronic states (96 atoms): 9 s on one H200."]}